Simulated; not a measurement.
{"formula": "Mg2SiO4", "space_group": "Fddd", "property": "effective masses", "method": {"name": "r²SCAN without spin–orbit coupling or phonons, as the bare bands' conductivity masses, averaged over each edge's carriers at 300 K", "program": "The DFT code and BoltzTraP2 26.3.1", "known_error": "We have no test on bands as narrow as its holes', whose masses depend strongly on the functional, and whose real carriers often hop as small polarons, while in our tests the electrons' masses of 12 semiconductors were 8% off HSE06's."}, "notes": ["A carrier's mass is the harmonic mean over directions.", "The distance to the next band is the least at one k-point, among the states within 0.1 eV of the edge.", "Coordinates of k are in the reciprocal axes of the conventional cell.", "The remaining notes are on the crystal's structure and ground state.", "The gap in r²SCAN is typically 20 to 30% too narrow, by our tests."], "values": {"electron_mass_mₑ": 0.4, "electron_masses_by_direction_mₑ": {"along c": 0.39, "along b": 0.41, "along a": 0.42}, "electron_density_of_states_mass_mₑ": 0.4, "effective_density_of_conduction_states_at_300_K_per_cm3": 6.4e+18, "conduction_bottom_at": "Γ", "distance_to_the_next_conduction_band_eV": 3.28, "hole_mass_mₑ": 3.4, "hole_masses_by_direction_mₑ": {"along a": 2.5, "along b": 4.0, "along c": 4.3}, "hole_density_of_states_mass_mₑ": 7.8, "effective_density_of_valence_states_at_300_K_per_cm3": 5.4e+20, "valence_top_at": "near k = (0.54, 0, 0)", "distance_to_the_next_valence_band_eV": 0.16}, "structure": {"origin_choice": 2, "cell": {"a": 5.826, "b": 9.288, "c": 10.772}, "sites": [["Mg", "16f", 0.125, 0.4319, 0.125], ["Si", "8a", 0.125, 0.125, 0.125], ["O", "32h", 0.0335, 0.2622, 0.4532]], "relaxed_in": "r²SCAN", "starting_structure": "a calculated one from the Alexandria database"}, "ground_state": {"method": "r²SCAN", "program": "dft", "energy_above_hull_meV_per_atom": 96, "magnetic_order": "none"}, "notes_on_the_results": {"notes": ["The remaining notes are on the crystal's structure and ground state.", "The crystal lies 96 meV per atom above another structure of this formula, a measured one (COD 9014297) in space group Pnma."]}, "run_times": {"this_property": ["r²SCAN single point with band energies, 3 runs (14 atoms, 72 k-points): from 6 s (bands at 1 k-point) to 11 s (bands at 45 k-points) on 4 vCPUs (AMD EPYC), summing to 28 s.", "r²SCAN single point with band energies, 4 runs (14 atoms, 72 k-points): from 9 s (bands at 258 k-points) to 13 s (bands at 320 k-points) on 16 vCPUs (AMD EPYC), summing to 41 s.", "BoltzTraP2, band interpolation and Boltzmann transport (14 atoms, 5 bands, 620 irreducible k-points): 32 s on 4 vCPUs (AMD EPYC).", "Together these used 15 vCPU-minutes."]}}